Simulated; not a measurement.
{"formula": "GaN", "space_group": "P6_3mc", "property": "an insulator's onset of absorption, refractive index and limiting solar efficiency", "method": {"name": "an absorption spectrum, starting from the crystal as relaxed in r²SCAN", "program": "dft", "settings": {"gap": "own", "wavelength": 589, "thickness": 500}, "run_in": "r²SCAN", "by_quantity": ["optical gap: r²SCAN with independent particles and r²SCAN's gap, where absorption reaches 1 per μm", "birefringence: r²SCAN with independent particles and r²SCAN's gap, at 589 nm; in size", "birefringence: r²SCAN with independent particles and r²SCAN's gap, at long wavelengths; in size", "electronic permittivity: r²SCAN with independent particles and r²SCAN's gap; a mean over directions", "refractive index: r²SCAN with independent particles and r²SCAN's gap, at 589 nm; a mean over directions", "refractive index: r²SCAN with independent particles and r²SCAN's gap, at long wavelengths; a mean over directions"], "in_general": "Direct transitions are summed as independent particles, usually on r²SCAN's bands, and all are moved by one shift, to the chosen method's least direct gap. Excitons, local fields, phonons and spin–orbit coupling are left out. Abbe numbers are typically a quarter too high, and absorption near the edge is often only half the measured. The DFT code gives the shifted dielectric function and the gap's transitions, from few k-points, since it interpolates by k·p theory. Our own scripts work out the absorption, indices, Kane energy and a film's limiting efficiency under NREL's ASTM G173 spectrum."}, "structure": {"cell": {"a": 3.183, "c": 5.183}, "sites": [["Ga", "2b", "1/3", "2/3", 0], ["N", "2b", "1/3", "2/3", 0.3769]], "relaxed_in": "r²SCAN", "starting_structure": "a calculated one from the Materials Project"}, "values": {"photon_energy_at_which_absorption_reaches_1_per_μm_in_eV": 2.39, "height_of_the_onset_of_absorption_above_the_band_gap_in_eV": 0.03, "Kane_energy_of_the_transition_across_the_least_direct_gap_in_eV": 7.26, "spread_of_the_onset_of_absorption_between_polarisations_in_eV": 0.03, "absorption_coefficient_at_589_nm_in_per_μm": 0, "limiting_solar_efficiency_of_a_film_500_nm_thick_in_%": 14.3, "refractive_index_at_589_nm": 2.45, "refractive_index_at_589_nm_if_that_lies_below_the_direct_gap": 2.45, "long-wave_refractive_index_by_independent_particles": 2.32, "electronic_permittivity_by_independent_particles": 5.37, "birefringence_at_589_nm": 0.036, "birefringence_at_589_nm_if_that_lies_below_the_direct_gap": 0.036, "long-wave_birefringence_by_independent_particles": 0.03, "Abbe_number": null}, "notes_on_the_results": {"notes": ["Optical spectrum by independent particles, in the DFT code with r²SCAN, without excitons, local fields, phonons or spin–orbit coupling. The least direct gap is the same as in r²SCAN, 2.35 eV. That is also its band gap.", "The transition across r²SCAN's least direct gap, at Γ, is allowed: its Kane energy 2|p|²/m is 7.26 eV, as a mean over polarisations (11 across c and 0.00 along c). That is summed over the 2 transitions within about 0.03 eV of the lowest. Another strong one lies only 0.03 eV higher, and isn't counted.", "Averaged over polarisations, absorption reaches 1 per μm (10⁴ cm⁻¹) at 2.39 eV, which is 0.03 eV above the band gap of 2.35 eV, and 10 per μm at 3.85 eV. At 589 nm (2.10 eV) there is none.", "The polarisations' onsets lie close together: their spread, from where one reaches 1 per μm to where all do, is 0.03 eV.", "Up to 9 eV, the mean ε₂ has peaks of 6.8 at 6.3 eV, 7.3 at 7.2 eV and 7.9 at 8.4 eV.", "With the ions held, the mean permittivity is 5.37 in the static limit, for a long-wave index of 2.32 and a birefringence of 0.030. At 589 nm the mean refractive index is 2.45 (2.44 across c and 2.47 along c), with a birefringence of 0.036. The mean index rises by 0.1424 from 656 to 486 nm, for an Abbe number of 10.2, which doesn't count, since the crystal absorbs at or near those wavelengths.", "Sunlight (AM1.5G) offers 8.2 mA/cm² above the band gap of 2.35 eV, of which a film 500 nm thick on a mirror, with no reflection at its front, absorbs 7.6. With only the radiative loss of a perfect absorber with that gap, the film's efficiency would be 14.3%."]}, "run_times": {"this_calculation": ["r²SCAN single point with independent-particle optics, 2 runs (4 atoms, 486 k-points): 6 s (1 k-point for the optics, 7 empty bands) and 40 s (12 empty bands) on 4 vCPUs (Intel Xeon)."]}}